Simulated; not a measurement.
{"formula": "CsDyZnSe3", "space_group": "Cmcm", "property": "electric field gradients and quadrupole couplings", "method": {"name": "r²SCAN+rVV10", "program": "our DFT code", "known_error": "In our tests on 74 crystals, 83 quadrupole couplings of various elements lay typically 10% from the measured ones, and within 25% four times in five, though small ones can be far off."}, "notes": ["The gradients are for atoms at rest. Vzz is the tensor's principal value of largest size. A coupling is the size of eQVzz/h, for the isotope's tabulated quadrupole moment Q (Stone, IAEA, INDC(NDS)-0833, 2021). A site's number counts its element's sites in the structure's order.", "Any hyperfine field from the 4f moments of Dy is left out.", "The remaining notes are on the crystal's structure and ground state.", "Dy is calculated as trivalent, with its 4f electrons held in the core, so their moment and levels are left out. Its PAW file is pslibrary's, regenerated with an added f projector that was set by agreement with VASP.", "The gap in r²SCAN+rVV10 is usually too narrow, but the 4f levels that are left out, above all Pr's and Tb's, can really lie inside a wide gap, and make the real one narrower still."], "values": {"sites": {"Cs": {"Vzz_1e21_V_per_m2": 5.66, "asymmetry": 0.45, "isotope": "133Cs", "quadrupole_coupling_size_MHz": 0.47, "highest_NQR_line_MHz": 0.099}, "Dy": {"Vzz_1e21_V_per_m2": null}, "Zn": {"Vzz_1e21_V_per_m2": -3.77, "asymmetry": 0.2, "Vzz_axis": "along c", "isotope": "67Zn", "quadrupole_coupling_size_MHz": 11.1, "highest_NQR_line_MHz": 3.31}, "Se1": {"Vzz_1e21_V_per_m2": 11.5, "asymmetry": 0.66}, "Se2": {"Vzz_1e21_V_per_m2": 15.9, "asymmetry": 0.02}}}, "structure": {"cell": {"a": 4.119, "b": 15.79, "c": 10.877}, "sites": [["Cs", "4c", 0, 0.259, 0.25], ["Dy", "4a", 0, 0, 0], ["Zn", "4c", 0, 0.5407, 0.25], ["Se", "4c", 0, 0.9459, 0.25], ["Se", "8f", 0, 0.3809, 0.5582]], "relaxed_in": "r²SCAN+rVV10", "starting_structure": "a measured one from the Crystallography Open Database"}, "ground_state": {"method": "r²SCAN+rVV10", "program": "our DFT code", "energy_above_hull_meV_per_atom": 0, "magnetic_order_without_4f_moments": "none"}, "notes_on_the_results": {"notes": ["In 10²¹ V/m², Vzz comes out as +5.93 (asymmetry 0.21) at Dy. That isn't given as a value, since the 4f electrons are frozen as a round shell, which leaves out their own gradient."]}, "run_times": {"this_property": ["Our DFT code, r²SCAN+rVV10 single point with electric field gradients (12 atoms, 120 k-points): 31 s on 4 vCPUs (AMD EPYC)."]}}